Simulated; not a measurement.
{"material": "amorphous SiO₂/largely crystalline HfO₂ with an oxide layer of 50% Al and 50% Bi", "family": "dipole layers between amorphous silica and largely crystalline hafnia", "design": {"dopant": "Bi", "codopant": "Al", "share": 50}, "added_cations_1e14_per_cm2": {"Al": 3.63, "Bi": 3.63}, "method": "Learned potentials made this structure. NEP89 quenched the two films, and PET-MAD relaxed them, and then, with every mass set to 25 u, melted the middle of the stack at 5000 K, held it at 3200 K for 4.5 ps, cooled it to 1400 K in 9 ps and then to 100 K, and relaxed it. r²SCAN at 500 eV (PAW, Γ point, dipole correction) then relaxed it for up to 12 steps, towards 0.12 eV/Å. Atoms tagged 0 stayed where the potentials put them, and those tagged 2 moved as one body. The undoped stacks' and crystalline oxides' values were calculated beforehand in the DFT code, with the same PAW files. A threshold shift is the vacuum step of a blank, which is the same stack with a layer of HfO₂, less this stack's.", "check_against_measurements": "This method missed its check: for six elements, differences between mean shifts were 0.32 V off, where 0.25 was allowed and predicting no change gives 0.44. That supports a large change's direction, and not its size. The other quantities are unchecked. Measured with Al alone, in other stacks: +40 mV for each 10¹⁴/cm² (Suarez-Segovia et al., IEEE Electron Device Letters), and +0.12 V for 0.56 nm of its oxide (Zheng et al., IEEE Transactions on Electron Devices, 2022). No measured shift was compared for Bi.", "limits": "There is no silicon channel, gate metal or fixed charge, and the layer was put at the interface by hand. The potentials have no explicit long-range electrostatics. PET-MAD's energies favour large dipoles more than r²SCAN's do, so it probably exaggerates differences between layers. The slab's free faces can set its gap. The melt's height is fixed by an assumed volume for each oxide, which the added thickness mostly repeats.", "note": "This is one small glass. Its step scatters from glass to glass by 0.6 to 1.2 V, depending on the layer, so only the mean of many is a prediction. A state's shares are as the DFT code divides it among the atoms, and another division would give other shares.", "zero_of_the_shifts": "The blank only adds HfO₂ to HfO₂, which should shift nothing, yet its vacuum step lies 0.26 ± 0.05 V from that of the stack with no layer, for an unknown cause. So the zero of these shifts is unsure by about that much, and those from the blank were mostly more negative than the measured ones.", "threshold_shift_of_all_cells_V": {"mean": -0.333, "standard_error": 0.073, "cells": 126, "mean_from_the_stack_with_no_layer": -0.07}, "left_out_of_the_mean_because": "the gap was under 0.2 eV", "r2SCAN": {"vacuum_step_hafnia_less_silica_eV": 1.256, "slab_gap_eV": 0.088, "highest_filled_state_shares": {"Si": 0.0, "O": 0.95, "Hf": 0.05, "Bi": 0.0, "Al": 0.0}, "lowest_empty_state_shares": {"Si": 0.02, "O": 0.37, "Hf": 0.0, "Bi": 0.6, "Al": 0.0}, "threshold_shift_V": -3.56, "largest_force_left_eV_per_angstrom": 0.103, "dopants": {"Al": {"effective_coordination_number": 4.4, "oxygen_bond_angstrom": 1.8, "share_of_its_oxygens_on_Si": 0.29, "share_of_its_oxygens_on_Hf": 0.71}, "Bi": {"effective_coordination_number": 3.19, "oxygen_bond_angstrom": 2.151, "share_of_its_oxygens_on_Si": 0.62, "share_of_its_oxygens_on_Hf": 0.54}}, "Si_O_Si_bridges": 40, "oxygens_on_one_Si": 16, "O_O_bonds": 0}, "structure_from_the_learned_potentials": {"cell_angstrom": [10.5, 10.5, 29.0], "elements": "Si O Si Si Si O O Si O O Si O O O O O Si O Si O O O O Si O Si Si O O O O Si O O O Si Si Si O O O Si Si Si Si O Si O O O O O O Si O O Si O O O O O O O O O Si O O Si O O Hf Hf O O O O Hf O Hf O O O O O O O Hf O O O O Hf Hf O O O Hf Hf O O Hf Hf O O O Hf O O O O O O O Hf Hf O Hf O O O O O O O O Hf O Hf O Hf Hf O O Hf O Hf O Hf O Hf Hf O O Bi O O Bi O Bi O O O O Al Al O O Al Bi Al O O", "tags": "00010100000110000111010101100011010000111011011010101100001101001110101121222121112211121121222212212221221122112221221111221112121121122122111111111111111111111111", "positions_angstrom": [[4.517, 4.554, 6.249], [3.075, 4.313, 6.943], [4.161, 9.939, 6.266], [5.61, 9.104, 11.684], [8.043, 7.101, 6.332], [4.257, 0.91, 10.258], [4.951, 3.144, 5.593], [3.866, 0.668, 8.747], [1.1, 3.578, 8.609], [8.564, 9.489, 8.698], [5.426, 1.963, 6.61], [9.385, 0.155, 11.025], [9.748, 3.464, 10.55], [9.339, 2.092, 8.338], [1.422, 2.11, 6.502], [8.844, 5.83, 5.736], [1.598, 0.598, 7.083], [6.067, 8.293, 12.978], [1.866, 2.466, 13.091], [6.925, 9.545, 10.789], [9.036, 8.365, 6.394], [0.715, 7.639, 9.294], [6.899, 2.22, 7.175], [2.431, 2.32, 16.222], [2.257, 0.732, 8.561], [4.61, 6.53, 10.707], [8.489, 9.475, 10.342], [7.51, 6.721, 7.83], [4.508, 1.939, 7.964], [8.569, 0.456, 6.441], [0.894, 1.31, 12.418], [0.331, 7.832, 10.887], [5.689, 4.797, 7.356], [0.783, 6.495, 11.661], [2.621, 10.382, 6.047], [6.006, 6.187, 8.128], [9.541, 4.578, 6.451], [8.461, 1.982, 6.956], [3.2, 6.137, 9.974], [5.796, 6.058, 9.685], [9.202, 8.072, 10.854], [9.264, 9.726, 7.23], [0.676, 5.342, 12.858], [1.55, 8.348, 16.688], [1.624, 3.633, 7.056], [1.79, 2.548, 14.705], [0.141, 10.416, 12.089], [5.227, 0.574, 5.795], [4.678, 8.162, 10.723], [0.638, 4.596, 6.192], [9.61, 4.876, 12.803], [5.017, 7.252, 7.408], [7.374, 10.438, 13.903], [4.532, 1.244, 11.85], [9.304, 4.631, 8.085], [4.519, 5.859, 5.258], [5.155, 7.275, 5.781], [0.322, 10.137, 7.275], [2.106, 3.438, 17.39], [2.374, 8.762, 18.036], [6.736, 7.377, 5.397], [6.863, 5.546, 14.568], [4.384, 8.617, 5.36], [4.37, 9.854, 7.906], [1.05, 9.226, 11.349], [7.424, 4.338, 11.518], [8.823, 3.692, 11.918], [8.979, 3.137, 5.934], [10.141, 9.654, 13.399], [10.008, 3.449, 8.97], [1.526, 3.977, 12.53], [8.617, 2.462, 12.953], [3.652, 2.864, 22.221], [1.876, 7.134, 19.428], [8.895, 1.454, 21.736], [3.654, 1.492, 23.696], [1.904, 3.982, 21.919], [1.06, 6.873, 17.17], [0.153, 2.868, 22.217], [1.714, 0.999, 16.855], [5.489, 1.252, 19.561], [2.772, 8.405, 15.625], [5.4, 1.454, 21.735], [3.65, 6.752, 23.667], [0.269, 2.82, 20.085], [10.465, 7.954, 20.008], [7.146, 7.791, 20.035], [1.907, 9.239, 21.907], [5.271, 6.768, 19.615], [9.874, 4.385, 15.796], [7.152, 4.313, 23.74], [4.658, 10.365, 18.482], [3.649, 4.31, 23.742], [0.155, 8.122, 22.188], [5.4, 5.46, 23.305], [8.901, 3.979, 21.925], [6.765, 2.243, 15.051], [3.658, 9.548, 23.726], [8.905, 0.198, 23.313], [8.992, 9.766, 14.972], [5.4, 3.98, 21.93], [0.154, 4.313, 23.734], [7.155, 8.119, 22.192], [2.135, 3.82, 19.305], [0.151, 6.752, 23.659], [5.398, 6.707, 21.713], [9.957, 0.216, 19.221], [8.519, 3.033, 15.897], [5.409, 9.237, 21.91], [1.904, 6.712, 21.709], [3.184, 5.578, 19.29], [6.998, 2.728, 20.102], [7.149, 1.494, 23.697], [0.156, 9.55, 23.726], [0.154, 1.493, 23.687], [9.267, 6.035, 19.662], [3.656, 8.12, 22.189], [7.149, 6.753, 23.668], [8.522, 9.19, 19.046], [5.378, 7.548, 17.76], [7.826, 8.193, 15.113], [9.073, 2.211, 17.679], [8.896, 6.709, 21.71], [7.159, 9.549, 23.731], [8.526, 4.294, 19.159], [3.708, 2.694, 20.008], [7.323, 0.206, 19.618], [1.904, 5.46, 23.298], [1.152, 6.076, 14.212], [7.15, 2.866, 22.223], [8.603, 9.808, 17.187], [5.9, 5.937, 16.27], [8.902, 5.46, 23.3], [3.659, 7.939, 20.124], [4.139, 5.401, 15.67], [5.407, 0.198, 23.314], [1.908, 1.456, 21.734], [10.336, 0.6, 17.248], [8.904, 9.237, 21.908], [1.908, 0.198, 23.312], [7.219, 4.348, 16.805], [8.972, 2.027, 19.682], [4.354, 9.074, 17.016], [8.806, 7.039, 18.03], [3.33, 2.068, 12.518], [9.718, 6.427, 15.986], [5.204, 7.799, 15.336], [4.636, 10.203, 12.373], [3.455, 6.76, 14.249], [5.542, 10.275, 15.847], [7.144, 6.161, 12.627], [4.925, 5.898, 12.136], [3.982, 2.092, 15.994], [9.494, 1.207, 15.464], [5.797, 5.134, 18.729], [6.314, 9.041, 14.608], [7.126, 1.626, 13.406], [0.641, 5.418, 19.506], [0.304, 9.239, 16.194], [6.891, 3.805, 18.505], [2.308, 6.914, 8.328], [5.582, 1.57, 16.21], [6.062, 2.22, 17.842], [5.934, 1.9, 12.182]]}, "structure_after_r2SCAN": {"cell_angstrom": [10.5, 10.5, 29.0], "elements": "Si O Si Si Si O O Si O O Si O O O O O Si O Si O O O O Si O Si Si O O O O Si O O O Si Si Si O O O Si Si Si Si O Si O O O O O O Si O O Si O O O O O O O O O Si O O Si O O Hf Hf O O O O Hf O Hf O O O O O O O Hf O O O O Hf Hf O O O Hf Hf O O Hf Hf O O O Hf O O O O O O O Hf Hf O Hf O O O O O O O O Hf O Hf O Hf Hf O O Hf O Hf O Hf O Hf Hf O O Bi O O Bi O Bi O O O O Al Al O O Al Bi Al O O", "tags": "00010100000110000111010101100011010000111011011010101100001101001110101121222121112211121121222212212221221122112221221111221112121121122122111111111111111111111111", "positions_angstrom": [[4.517, 4.554, 6.249], [3.075, 4.313, 6.943], [4.161, 9.939, 6.266], [5.542, 8.983, 11.63], [8.043, 7.101, 6.332], [4.313, 0.858, 10.228], [4.951, 3.144, 5.593], [3.866, 0.668, 8.747], [1.1, 3.578, 8.609], [8.564, 9.489, 8.698], [5.426, 1.963, 6.61], [9.343, 0.028, 11.04], [9.763, 3.404, 10.539], [9.339, 2.092, 8.338], [1.422, 2.11, 6.502], [8.844, 5.83, 5.736], [1.598, 0.598, 7.083], [5.953, 8.113, 12.89], [1.898, 2.316, 12.965], [6.864, 9.408, 10.728], [9.036, 8.365, 6.394], [0.6, 7.351, 9.159], [6.899, 2.22, 7.175], [2.511, 2.01, 16.054], [2.257, 0.732, 8.561], [4.584, 6.421, 10.688], [8.442, 9.371, 10.333], [7.51, 6.721, 7.83], [4.508, 1.939, 7.964], [8.569, 0.456, 6.441], [0.996, 1.124, 12.242], [0.258, 7.661, 10.759], [5.689, 4.797, 7.356], [0.74, 6.357, 11.562], [2.621, 10.382, 6.047], [6.006, 6.187, 8.128], [9.541, 4.578, 6.451], [8.461, 1.982, 6.956], [3.182, 6.028, 9.912], [5.808, 6.032, 9.675], [9.139, 7.938, 10.768], [9.264, 9.726, 7.23], [0.68, 5.202, 12.769], [1.647, 8.013, 16.514], [1.624, 3.633, 7.056], [1.824, 2.33, 14.569], [0.213, 10.238, 11.946], [5.227, 0.574, 5.795], [4.581, 8.06, 10.669], [0.638, 4.596, 6.192], [9.599, 4.778, 12.77], [5.017, 7.252, 7.408], [7.496, 10.146, 13.714], [4.59, 1.155, 11.821], [9.304, 4.631, 8.085], [4.519, 5.859, 5.258], [5.155, 7.275, 5.781], [0.322, 10.137, 7.275], [2.222, 3.099, 17.246], [2.442, 8.441, 17.87], [6.736, 7.377, 5.397], [6.805, 5.199, 14.449], [4.384, 8.617, 5.36], [4.37, 9.854, 7.906], [1.022, 9.086, 11.032], [7.426, 4.206, 11.483], [8.82, 3.582, 11.907], [8.979, 3.137, 5.934], [10.348, 9.371, 13.23], [10.008, 3.449, 8.97], [1.49, 3.818, 12.418], [8.683, 2.332, 12.934], [3.749, 2.514, 22.027], [1.965, 6.794, 19.262], [8.992, 1.103, 21.542], [3.751, 1.141, 23.501], [2.002, 3.632, 21.725], [1.179, 6.524, 16.976], [0.25, 2.517, 22.022], [1.787, 0.675, 16.64], [5.526, 0.991, 19.379], [2.886, 8.106, 15.467], [5.498, 1.103, 21.541], [3.747, 6.401, 23.472], [0.374, 2.473, 19.877], [10.575, 7.593, 19.811], [7.261, 7.414, 19.854], [2.004, 8.888, 21.713], [5.303, 6.377, 19.455], [10.079, 4.008, 15.607], [7.25, 3.962, 23.546], [4.675, 10.165, 18.239], [3.746, 3.959, 23.547], [0.253, 7.771, 21.993], [5.498, 5.11, 23.111], [8.998, 3.628, 21.73], [6.86, 1.917, 14.942], [3.756, 9.197, 23.531], [9.003, -0.153, 23.119], [9.116, 9.417, 14.765], [5.498, 3.629, 21.735], [0.252, 3.962, 23.54], [7.252, 7.768, 21.997], [2.214, 3.486, 19.158], [0.249, 6.401, 23.465], [5.495, 6.356, 21.519], [10.004, -0.143, 19.018], [8.681, 2.691, 15.687], [5.507, 8.886, 21.716], [2.002, 6.361, 21.515], [3.322, 5.236, 19.171], [7.087, 2.408, 19.892], [7.247, 1.143, 23.503], [0.254, 9.199, 23.531], [0.252, 1.142, 23.492], [9.356, 5.718, 19.481], [3.754, 7.769, 21.995], [7.247, 6.402, 23.474], [8.535, 8.87, 18.839], [5.494, 7.306, 17.688], [7.93, 7.843, 14.777], [9.189, 1.87, 17.478], [8.994, 6.358, 21.516], [7.256, 9.198, 23.536], [8.633, 3.967, 18.99], [3.816, 2.365, 19.823], [7.35, -0.138, 19.383], [2.001, 5.11, 23.104], [1.182, 5.917, 14.107], [7.247, 2.515, 22.028], [8.671, 9.453, 16.954], [6.034, 5.628, 16.281], [8.999, 5.109, 23.106], [3.759, 7.612, 19.924], [4.227, 5.109, 15.807], [5.505, -0.153, 23.12], [2.006, 1.105, 21.54], [10.419, 0.242, 17.067], [9.002, 8.886, 21.714], [2.005, -0.153, 23.117], [7.45, 4.032, 16.608], [9.069, 1.699, 19.491], [4.434, 8.774, 16.888], [8.869, 6.676, 17.826], [3.403, 2.038, 12.423], [9.838, 6.038, 15.844], [5.339, 7.472, 15.27], [4.597, 10.104, 12.313], [3.606, 6.37, 14.27], [5.633, 9.968, 15.685], [7.157, 6.017, 12.639], [4.896, 5.728, 12.072], [4.05, 1.768, 15.745], [9.611, 0.844, 15.256], [5.924, 4.845, 18.368], [6.396, 8.76, 14.505], [7.237, 1.356, 13.313], [0.743, 5.084, 19.3], [0.396, 8.887, 16.006], [7.027, 3.482, 18.283], [2.357, 6.927, 8.323], [5.647, 1.264, 16.066], [6.124, 1.958, 17.655], [6.037, 1.71, 12.116]]}, "run_times": ["melt and quench of 2 cells with the learned potential PET-MAD, 64 runs (164 atoms): 3,528 to 5,524 s each on 4 vCPUs (AMD EPYC).", "r²SCAN relaxation, 128 runs (164 atoms): 132 to 892 s each on 16 vCPUs (AMD EPYC, Intel Xeon).", "HSE06 single point, 4 runs (164 atoms): 434 to 742 s each on 16 vCPUs (AMD EPYC, Intel Xeon)."]}